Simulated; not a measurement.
{"series": "A free film of a compound in the phase tetragonal (P4₂/nmc) with (001) faces, 7 layers of cations thick, at its crystal's own lattice, bare", "what_changes": "the compound", "about": "These values are gathered from the members' own records, and the series may have further members that aren't given here. A pair of members is compared in the methods that have both. The methods disagree on it if two put it in opposite orders, each by more than any stated margin, and it's otherwise too close to tell if one is within that margin. Signs are counted likewise. A percentage is null where the mean size is within the margin. Agreement between methods doesn't show that they're right.", "quantities": [{"quantity": "the mean surface energy of its two faces, in J/m²", "methods_and_checks": ["Single points, in VASP unless another code is named, on r²SCAN+rVV10 structures that the learned potential PET-MAD searched, at 0 K with static nuclei. One-shot HSE06 is HSE06's energy and levels on r²SCAN+rVV10's orbitals, without self-consistency. r²SCAN+rVV10's bare surface energies, as means over Wulff shapes, against 17 measured on oxides, nearly all by calorimetry on powders: 28% off on average (our mark is 25%), and 7 are too large in size; the changes between them are 79% off (mark 50%), and 37 of 49 go the right way. This missed our marks. The measurements disagree too: monoclinic ZrO2 has 3.45 J/m² by its heat of solution (Radha et al., 2009), and 1.93 by that of adsorbing water (Drazin and Castro, 2015). r²SCAN+rVV10's shifts of the outer atoms, against 18 from diffraction on TiO2, Al2O3, MgO and ZnO: 64% off on average (our mark is 40%), and 12 are too large in size; 16 of 18 have the right sign. This missed our marks. A search with twice the effort, from another seed, found a lower form, by over 0.02 J/m², in 0 of 40 bare films that keep their phase. The largest gain was 0.00 J/m², or 0% of their mean surface energy. The records give the forms so found, but a film with no such start may have missed as much."], "members": [{"member": "HfO2", "r²SCAN+rVV10": 1.775, "r²SCAN": 1.486, "PBEsol": 1.443, "LDA": 1.748, "one-shot HSE06": 1.335, "HSE06": 1.332}, {"member": "ZrO2", "r²SCAN+rVV10": 1.648, "r²SCAN": 1.383, "PBEsol": 1.352, "LDA": 1.662, "one-shot HSE06": 1.268, "HSE06": 1.271}, {"member": "Hf0.5Zr0.5O2", "r²SCAN+rVV10": 1.702, "r²SCAN": 1.426, "PBEsol": 1.393, "LDA": 1.7, "one-shot HSE06": 1.297, "HSE06": 1.298, "PBEsol in Quantum ESPRESSO": 1.39}], "agreement": {"margin": 0.02, "all methods": {"on_each_member's_sign": {"agree": 3, "disagree": 0}, "on_each_pair's_order": {"agree": 3, "disagree": 0}}, "r²SCAN against r²SCAN+rVV10": {"on_each_member's_sign": {"agree": 3, "disagree": 0}, "on_each_pair's_order": {"agree": 3, "disagree": 0}, "mean_difference": -0.277, "mean_absolute_difference_as_percent_of_the_mean_size": 16.2, "mean_absolute_difference_in_changes_between_members_as_percent_of_their_mean_size": 18.9}, "PBEsol against r²SCAN+rVV10": {"on_each_member's_sign": {"agree": 3, "disagree": 0}, "on_each_pair's_order": {"agree": 3, "disagree": 0}, "mean_difference": -0.312, "mean_absolute_difference_as_percent_of_the_mean_size": 18.3, "mean_absolute_difference_in_changes_between_members_as_percent_of_their_mean_size": 28.3}, "LDA against r²SCAN+rVV10": {"on_each_member's_sign": {"agree": 3, "disagree": 0}, "on_each_pair's_order": {"agree": 3, "disagree": 0}, "mean_difference": -0.005, "mean_absolute_difference_as_percent_of_the_mean_size": 0.8, "mean_absolute_difference_in_changes_between_members_as_percent_of_their_mean_size": 32.3}, "one-shot HSE06 against r²SCAN+rVV10": {"on_each_member's_sign": {"agree": 3, "disagree": 0}, "on_each_pair's_order": {"agree": 3, "disagree": 0}, "mean_difference": -0.408, "mean_absolute_difference_as_percent_of_the_mean_size": 23.9, "mean_absolute_difference_in_changes_between_members_as_percent_of_their_mean_size": 47.2}, "HSE06 against r²SCAN+rVV10": {"on_each_member's_sign": {"agree": 3, "disagree": 0}, "on_each_pair's_order": {"agree": 3, "disagree": 0}, "mean_difference": -0.408, "mean_absolute_difference_as_percent_of_the_mean_size": 23.9, "mean_absolute_difference_in_changes_between_members_as_percent_of_their_mean_size": 52.0}}}, {"quantity": "the film's energy over the compound's usual crystal, in meV per cation", "methods_and_checks": ["Single points, in VASP unless another code is named, on r²SCAN+rVV10 structures that the learned potential PET-MAD searched, at 0 K with static nuclei. One-shot HSE06 is HSE06's energy and levels on r²SCAN+rVV10's orbitals, without self-consistency. r²SCAN+rVV10's bare surface energies, as means over Wulff shapes, against 17 measured on oxides, nearly all by calorimetry on powders: 28% off on average (our mark is 25%), and 7 are too large in size; the changes between them are 79% off (mark 50%), and 37 of 49 go the right way. This missed our marks. The measurements disagree too: monoclinic ZrO2 has 3.45 J/m² by its heat of solution (Radha et al., 2009), and 1.93 by that of adsorbing water (Drazin and Castro, 2015). r²SCAN+rVV10's shifts of the outer atoms, against 18 from diffraction on TiO2, Al2O3, MgO and ZnO: 64% off on average (our mark is 40%), and 12 are too large in size; 16 of 18 have the right sign. This missed our marks. A search with twice the effort, from another seed, found a lower form, by over 0.02 J/m², in 0 of 40 bare films that keep their phase. The largest gain was 0.00 J/m², or 0% of their mean surface energy. The records give the forms so found, but a film with no such start may have missed as much."], "members": [{"member": "HfO2", "r²SCAN+rVV10": 530.1, "r²SCAN": 484.3, "PBEsol": 462.0, "LDA": 510.8, "one-shot HSE06": 458.2, "HSE06": 456.6}, {"member": "ZrO2", "r²SCAN+rVV10": 440.7, "r²SCAN": 398.5, "PBEsol": 390.3, "LDA": 437.8, "one-shot HSE06": 388.8, "HSE06": 388.3}, {"member": "Hf0.5Zr0.5O2", "r²SCAN+rVV10": 483.5, "r²SCAN": 439.7, "PBEsol": 425.0, "LDA": 473.0, "one-shot HSE06": 421.9, "HSE06": 420.9}], "agreement": {"margin": 3.0, "all methods": {"on_each_member's_sign": {"agree": 3, "disagree": 0}, "on_each_pair's_order": {"agree": 3, "disagree": 0}}, "r²SCAN against r²SCAN+rVV10": {"on_each_member's_sign": {"agree": 3, "disagree": 0}, "on_each_pair's_order": {"agree": 3, "disagree": 0}, "mean_difference": -43.9, "mean_absolute_difference_as_percent_of_the_mean_size": 9.1, "mean_absolute_difference_in_changes_between_members_as_percent_of_their_mean_size": 4.0}, "PBEsol against r²SCAN+rVV10": {"on_each_member's_sign": {"agree": 3, "disagree": 0}, "on_each_pair's_order": {"agree": 3, "disagree": 0}, "mean_difference": -59.0, "mean_absolute_difference_as_percent_of_the_mean_size": 12.2, "mean_absolute_difference_in_changes_between_members_as_percent_of_their_mean_size": 19.8}, "LDA against r²SCAN+rVV10": {"on_each_member's_sign": {"agree": 3, "disagree": 0}, "on_each_pair's_order": {"agree": 3, "disagree": 0}, "mean_difference": -10.9, "mean_absolute_difference_as_percent_of_the_mean_size": 2.2, "mean_absolute_difference_in_changes_between_members_as_percent_of_their_mean_size": 18.3}, "one-shot HSE06 against r²SCAN+rVV10": {"on_each_member's_sign": {"agree": 3, "disagree": 0}, "on_each_pair's_order": {"agree": 3, "disagree": 0}, "mean_difference": -61.8, "mean_absolute_difference_as_percent_of_the_mean_size": 12.7, "mean_absolute_difference_in_changes_between_members_as_percent_of_their_mean_size": 22.4}, "HSE06 against r²SCAN+rVV10": {"on_each_member's_sign": {"agree": 3, "disagree": 0}, "on_each_pair's_order": {"agree": 3, "disagree": 0}, "mean_difference": -62.8, "mean_absolute_difference_as_percent_of_the_mean_size": 13.0, "mean_absolute_difference_in_changes_between_members_as_percent_of_their_mean_size": 23.6}}}, {"quantity": "the film's gap, in eV", "methods_and_checks": ["Single points, in VASP unless another code is named, on r²SCAN+rVV10 structures that the learned potential PET-MAD searched, at 0 K with static nuclei. One-shot HSE06 is HSE06's energy and levels on r²SCAN+rVV10's orbitals, without self-consistency. The crystals' ionisation energies in HSE06, one-shot or self-consistent, against 9 from photoemission on oxides and GaN: 7% off on average (our mark is 10%), and 3 are too large in size; the changes between them are 71% off (mark 50%), and 24 of 27 go the right way. This missed our marks. A search with twice the effort, from another seed, found a lower form, by over 0.02 J/m², in 0 of 40 bare films that keep their phase. The largest gain was 0.00 J/m², or 0% of their mean surface energy. The records give the forms so found, but a film with no such start may have missed as much. One-shot gaps are wider than self-consistent ones by 10% in TiO2, 32% in CeO2, and within 5% of them in our other compounds that had both."], "members": [{"member": "HfO2", "r²SCAN+rVV10": 4.21, "one-shot HSE06": 5.48, "HSE06": 5.36}, {"member": "ZrO2", "r²SCAN+rVV10": 3.9, "one-shot HSE06": 5.12, "HSE06": 5.0}, {"member": "Hf0.5Zr0.5O2", "r²SCAN+rVV10": 4.06, "one-shot HSE06": 5.3, "HSE06": 5.18}], "agreement": {"margin": 0.05, "all methods": {"on_each_member's_sign": {"agree": 3, "disagree": 0}, "on_each_pair's_order": {"agree": 3, "disagree": 0}}, "one-shot HSE06 against r²SCAN+rVV10": {"on_each_member's_sign": {"agree": 3, "disagree": 0}, "on_each_pair's_order": {"agree": 3, "disagree": 0}, "mean_difference": 1.24, "mean_absolute_difference_as_percent_of_the_mean_size": 30.6, "mean_absolute_difference_in_changes_between_members_as_percent_of_their_mean_size": 16.1}, "HSE06 against r²SCAN+rVV10": {"on_each_member's_sign": {"agree": 3, "disagree": 0}, "on_each_pair's_order": {"agree": 3, "disagree": 0}, "mean_difference": 1.12, "mean_absolute_difference_as_percent_of_the_mean_size": 27.7, "mean_absolute_difference_in_changes_between_members_as_percent_of_their_mean_size": 16.1}}}, {"quantity": "the crystal's ionisation energy through the film's faces, as their mean, in eV", "methods_and_checks": ["Single points, in VASP unless another code is named, on r²SCAN+rVV10 structures that the learned potential PET-MAD searched, at 0 K with static nuclei. One-shot HSE06 is HSE06's energy and levels on r²SCAN+rVV10's orbitals, without self-consistency. The crystals' ionisation energies in HSE06, one-shot or self-consistent, against 9 from photoemission on oxides and GaN: 7% off on average (our mark is 10%), and 3 are too large in size; the changes between them are 71% off (mark 50%), and 24 of 27 go the right way. This missed our marks. A search with twice the effort, from another seed, found a lower form, by over 0.02 J/m², in 0 of 40 bare films that keep their phase. The largest gain was 0.00 J/m², or 0% of their mean surface energy. The records give the forms so found, but a film with no such start may have missed as much. One-shot gaps are wider than self-consistent ones by 10% in TiO2, 32% in CeO2, and within 5% of them in our other compounds that had both."], "members": [{"member": "HfO2", "r²SCAN+rVV10": 8.33, "one-shot HSE06": 9.05, "HSE06": 9.07}, {"member": "ZrO2", "r²SCAN+rVV10": 8.13, "one-shot HSE06": 8.86, "HSE06": 8.88}, {"member": "Hf0.5Zr0.5O2", "r²SCAN+rVV10": 8.24, "one-shot HSE06": 8.96, "HSE06": 8.97}], "agreement": {"margin": 0.05, "all methods": {"on_each_member's_sign": {"agree": 3, "disagree": 0}, "on_each_pair's_order": {"agree": 3, "disagree": 0}}, "one-shot HSE06 against r²SCAN+rVV10": {"on_each_member's_sign": {"agree": 3, "disagree": 0}, "on_each_pair's_order": {"agree": 3, "disagree": 0}, "mean_difference": 0.723, "mean_absolute_difference_as_percent_of_the_mean_size": 8.8, "mean_absolute_difference_in_changes_between_members_as_percent_of_their_mean_size": 5.0}, "HSE06 against r²SCAN+rVV10": {"on_each_member's_sign": {"agree": 3, "disagree": 0}, "on_each_pair's_order": {"agree": 3, "disagree": 0}, "mean_difference": 0.74, "mean_absolute_difference_as_percent_of_the_mean_size": 9.0, "mean_absolute_difference_in_changes_between_members_as_percent_of_their_mean_size": 10.0}}}, {"quantity": "the mean surface stress, in N/m", "methods_and_checks": ["Single points, in VASP unless another code is named, on r²SCAN+rVV10 structures that the learned potential PET-MAD searched, at 0 K with static nuclei. One-shot HSE06 is HSE06's energy and levels on r²SCAN+rVV10's orbitals, without self-consistency. It hasn't been checked against measurements. A search with twice the effort, from another seed, found a lower form, by over 0.02 J/m², in 0 of 40 bare films that keep their phase. The largest gain was 0.00 J/m², or 0% of their mean surface energy. The records give the forms so found, but a film with no such start may have missed as much."], "members": [{"member": "HfO2", "r²SCAN+rVV10": 2.14}, {"member": "ZrO2", "r²SCAN+rVV10": 1.93}, {"member": "Hf0.5Zr0.5O2", "r²SCAN+rVV10": 2.04}]}]}